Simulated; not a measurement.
{"formula": "ZnTa2O6", "space_group": "Pbcn", "property": "point defect", "of": {"defect": "Mn on Zn's site"}, "method": {"name": "r²SCAN supercell at one k-point, searched from several starting structures in PBEsol, corrected for its size, and set against HSE06's band edges", "program": "VASP 6.6.1, with our DFT code for the band edges and the permittivity, and pydefect 0.10.1 for the correction", "known_error": "Twenty-nine levels of Ti to Cu, nearly all in tetrahedral semiconductors, were 0.2 eV from measured ones on average, but both in gaps of over 3.5 eV were 0.8 too high; formation energies were 0.5 eV off for Schottky and Frenkel pairs, nearly all in halides, and a like calculation of neutral oxygen vacancies was 0.8 eV off."}, "notes": ["Charges from +3 to −1 were calculated, in a supercell of 144 atoms whose images lie 10.1 Å apart. There, at one mean-value k-point, away from Γ, VASP relaxed 30 defect structures with PBEsol, and then, with r²SCAN, the best at each charge that the defect held. A relaxation stops, often at its first step in the second functional, once it is predicted to gain under 4 meV more in the first or 8 meV in the second, and that gain is counted. One that runs out of steps may have up to 50 meV left. The size correction (after Kumagai and Oba) uses a static permittivity of 27 to 52 by axis.", "The remaining notes are on the crystal's structure and ground state.", "In a wide-gap oxide of Ti, V, Nb, Ta, Mo or W, the gap in r²SCAN is typically 0 to 15% below the measured edge of absorption, by our tests."], "caution": "Some of these results are doubtful; see the notes after them.", "values": {"host_band_gap_eV": 4.65, "stable_charges": [3, 2, 1, 0], "transition_levels": [{"charges": "+3/+2", "above_valence_band_eV": 0.63, "below_conduction_band_eV": 4.02}, {"charges": "+2/+1", "above_valence_band_eV": 2.18, "below_conduction_band_eV": 2.47}, {"charges": "+1/0", "above_valence_band_eV": 2.53, "below_conduction_band_eV": 2.12}], "formation_energy_with_fermi_level_at_valence_band_top_eV": {"+3": -5.3, "+2": -4.67, "+1": -2.49, "0": 0.04}, "formation_energy_with_fermi_level_in_mid_gap_eV": -0.16, "growth_for_these_energies": {"favours_the_defect": "most", "chemical_potentials_from_elements_at_0_K_eV": {"Mn": -2.83, "Zn": -1.91}, "in_equilibrium_with": ["solid MnTa₂O₆ from the Materials Project"]}, "unpaired_electrons": {"+3": 2, "+2": 3, "+1": 4, "0": 5}, "capture_of_a_carrier": {"charge_before": 2, "captures": "electron", "zero_phonon_line_eV": 2.47, "relaxation_energy_eV": 1.14, "mean_phonon_energy_meV": 74, "huang_rhys_factor": 15.5, "classical_barrier_to_nonradiative_capture_eV": 0.38, "emission_peak_if_radiative_eV": 1.32, "emission_width_at_300_K_eV": 0.72}}, "structure": {"cell": {"a": 4.707, "b": 17.119, "c": 5.059}, "sites": [["Zn", "4c", 0, 0.1022, 0.25], ["Ta", "4c", 0, 0.444, 0.25], ["Ta", "4c", 0, 0.7802, 0.25], ["O", "8d", 0.2187, 0.4646, 0.5719], ["O", "8d", 0.2299, 0.1286, 0.5987], ["O", "8d", 0.239, 0.2106, 0.0738]], "relaxed_in": "r²SCAN", "starting_structure": "a measured one from the Crystallography Open Database"}, "ground_state": {"method": "r²SCAN", "program": "our DFT code", "energy_above_hull_meV_per_atom": 0, "magnetic_order": "none"}, "notes_on_the_results": {"notes": ["Aligned by the mean electrostatic potential, HSE06's valence-band top lies 0.80 eV below r²SCAN's, and its conduction-band bottom 0.35 eV above r²SCAN's, whose gap is 3.50 eV with the supercell's settings. These values leave out spin–orbit coupling, which narrows the ground state's gap by 0.09 eV. Unless it is said below, a deep level stays put while those edges move, so its depth changes by that edge's shift.", "At a charge of +3, with two unpaired electrons and 79% of the atoms' spin on one Mn, it has 6 O at 1.79 to 2.06 Å, where Zn had 6 O at 1.97 to 2.35 Å. At a charge of +2, with three unpaired electrons and 94% of the atoms' spin on one Mn, it has 6 O at 1.87 to 2.04 Å, where Zn had 6 O at 1.97 to 2.35 Å. At a charge of +1, with four unpaired electrons and 94% of the atoms' spin on one Mn, it has 6 O at 1.94 to 2.23 Å, where Zn had 6 O at 1.97 to 2.35 Å. At a charge of 0, with five unpaired electrons and 94% of the atoms' spin on one Mn, it has 6 O at 2.03 to 2.30 Å, where Zn had 6 O at 1.97 to 2.35 Å.", "At a charge of +2 the defect can capture an electron from the conduction-band bottom, which frees 2.47 eV. The atoms then move, by 2.1 amu^½ Å in mass-weighted distance, and give 1.14 eV to phonons, so the emission peaks at 1.32 eV. Of that relaxation, 0.21 eV is the correction for the cell's size, mostly for the ions' polarisation beyond it. The motion and its forces are only those within the cell. By the forces that set off that motion, the phonons' mean energy is 74 meV, and so the Huang–Rhys factor is 16. That makes the band 0.68 eV wide at half its height in the cold, and 0.72 eV at 300 K. The two states' parabolas cross 0.38 eV up, which is the classical barrier to capture without light. Any error in HSE06's gap passes into these energies. Stiff modes rule the phonons' mean energy, so the Huang–Rhys factor is a lower bound. This isn't the light of a transition within Mn's own d or f shells, which wasn't calculated. The electron is taken from its band's edge, though by this method it first traps itself in this crystal, by perhaps 0.28 eV, which would lower the zero-phonon line by as much. In our tests in GaN, this method's emission peaks were 0.15 to 0.9 eV too low.", "At a charge of +3 at least one starting structure didn't settle, or rearranged the whole cell, and is left out. Where Mn has a partly filled d or f shell, its levels are less sure, since r²SCAN misplaces such a shell.", "With the Fermi level at the valence-band top, the formation energy is 6.19 eV at a charge of −1. By these runs that charge is never stable, and in a larger cell the defect may not keep it.", "O₂ is taken as no richer than at 1000 K and 1 bar, and all else is at 0 K. Elemental Mn is taken as antiferromagnetic, body-centred cubic δ-Mn. That came out below α-Mn, the real form at room temperature, in the collinear magnetic orders that we calculated. With the Fermi level less than 2.49 eV above the valence-band top its energy is below zero, so it would form until it had pushed the Fermi level back.", "The level (+3/+2) lies inside r²SCAN's own valence band, and would leave the gap if it moved with that edge to HSE06's. By this method, the last hole at a charge of +3 is bound hardly more deeply, if at all, than one that traps itself in the perfect crystal, which gains 0.67 eV with its self-interaction avoided. So it may belong or pass to the host, and that charge may not be stable. Only the nearest neighbours are listed, so longer bonds may be left out. In such a compound of Ta, HSE06's gap may be too wide as well as too narrow, and the levels' depths err with it. The edges' error also passes into the formation energies of charged states, and of those with a shallow or localised carrier."]}, "run_times": {"this_property": ["Our DFT code, r²SCAN single point (36 atoms, 24 k-points): 17 s on 4 vCPUs (AMD EPYC).", "Our DFT code, HSE06 single point with band energies (36 atoms, 18 k-points, bands at 5 k-points): 3.6 min on 16 vCPUs (AMD EPYC).", "Our DFT code, r²SCAN single point with band energies (36 atoms, 50 k-points, bands at 4 k-points): 11 s on 16 vCPUs (AMD EPYC).", "Our DFT code, r²SCAN DFPT Γ-point phonons, permittivity and Born charges with their ground state (36 atoms, 24 k-points, further k-points of its own for the field's response): 2.3 min on 16 vCPUs (AMD EPYC).", "pydefect, finite-size charge corrections, 31 runs: 2 to 4 s each on 4 vCPUs, summing to 90 s.", "Its runs, timed or not, include those on the perfect crystal, and any on an element, but not those behind its hull of competing phases."]}}